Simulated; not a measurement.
{"formula": "YIrCu", "space_group": "Imma", "property": "relaxed structure and formation energy", "method": {"name": "r²SCAN", "program": "dft", "known_error": "On alloys and other crystals with few anions or none in our tests, it missed measured formation enthalpies by 0.05 eV per atom and volumes by 1.5% on average. Its competing phases and elements may have used one too. Put on one zero, their energies agreed within 0.13 meV per atom in nine of ten, but about one magnetic run in fifty ended in another state."}, "notes": ["A learned potential took the relaxation's first steps, and DFT finished it. No distortion of lower symmetry was looked for, except any that an order of spins or orbitals brings, so the crystal may be unstable against one.", "The values with spin–orbit coupling rest on a further run, with no atom moved. All the others leave it out.", "The hull is built from a list of measured and predicted phases of these elements, in the same method. Most of those were relaxed by a learned potential and then loosely by DFT, which in a few left the potential's cell as it was.", "In our tests the cohesive energies of 22 transition metals missed by 0.4 eV per atom on average, and a compound carries its elements' errors in proportion.", "The states at the Fermi level are averaged over about 0.1 eV.", "The formation energy is relative to hcp Y (ferromagnetic in r²SCAN, unlike the real metal; the moments lower it by about 40 meV per atom), fcc Ir and fcc Cu.", "Our list of phases has no other structure of this formula, so none was compared."], "values": {"formation_energy_eV_per_atom": -0.601, "energy_above_hull_meV_per_atom": 3, "cohesive_energy_eV_per_atom": 5.65, "band_gap_eV": 0.0, "states_at_fermi_level_per_eV_per_atom": 0.47, "unenhanced_sommerfeld_coefficient_mJ_per_K2_per_mol_of_atoms": 1.12, "density_g_per_cm3": 11.23, "volume_Å3_per_atom": 16.98, "magnetic_order": "none", "formation_energy_with_spin_orbit_eV_per_atom": -0.6, "band_gap_with_spin_orbit_eV": 0.0, "states_at_fermi_level_with_spin_orbit_per_eV_per_atom": 0.45, "dimensions_of_bonding": 3, "is_polar": false, "nearest_neighbours_Å": {"Cu–Cu": 2.47, "Ir–Cu": 2.63, "Y–Ir": 2.98}, "neighbours": {"Y": "6 Ir (4 at 2.98 and 2 at 3.13 Å), 6 Cu (2 at 3.05 and 4 at 3.17 Å) and 4 Y (2 at 3.11 and 2 at 3.32 Å)", "Ir": "4 Cu at 2.63 Å, 2 Ir at 2.76 Å and 6 Y (4 at 2.98 and 2 at 3.13 Å) [icosahedron]", "Cu": "2 Cu at 2.47 Å, 4 Ir at 2.63 Å and 6 Y (2 at 3.05 and 4 at 3.17 Å) [icosahedron]"}, "lowest_mixture_of_other_formulas": [{"formula": "Y2Ir2Cu", "space_group": "Immm", "share_of_atoms": 0.625, "formation_energy_eV_per_atom": -0.714, "structure_is_from": "Alexandria"}, {"formula": "YCu5", "space_group": "P6/mmm", "share_of_atoms": 0.25, "formation_energy_eV_per_atom": -0.194, "structure_is_from": "the Materials Project"}, {"formula": "YIr2", "space_group": "Fd-3m", "share_of_atoms": 0.125, "formation_energy_eV_per_atom": -0.872, "structure_is_from": "the Materials Project"}], "energy_above_that_mixture_meV_per_atom": 3}, "structure": {"cell": {"a": 4.948, "b": 5.53, "c": 7.448}, "sites": [["Y", "4e", 0, 0.25, 0.6236], ["Ir", "4a", 0, 0, 0], ["Cu", "4c", 0.25, 0.25, 0.25]], "relaxed_in": "r²SCAN", "before_relaxation": {"source": "a calculated one from the Alexandria database", "space_group": "Imma", "cell": {"a": 5.012, "b": 5.553, "c": 7.504}, "sites": [["Y", "4e", 0, 0.25, 0.6241], ["Ir", "4a", 0, 0, 0], ["Cu", "4c", 0.25, 0.25, 0.25]]}}, "notes_on_the_results": {"notes": ["The relaxed crystal is itself among the listed phases, one from Alexandria.", "No lower state came from starting with parallel or opposed spins."]}, "run_times": {"relaxation_and_ground_state": ["The learned potential PET-MAD, first guess at the structure, which DFT may not use (6 atoms): 16 s on 4 vCPUs (AMD EPYC).", "r²SCAN single point, 10 runs: from 7 s (6 atoms, 7×7×7 k-mesh, light settings) to 36 s (12 atoms, 192 k-points, spin-polarised, light settings) on 4 vCPUs (AMD EPYC), summing to 3.0 min.", "r²SCAN single point, 2 runs (12 atoms, 192 k-points, spin-polarised, light settings): 16 to 23 s each on 16 vCPUs (AMD EPYC).", "r²SCAN relaxation (6 atoms, 384 k-points, 5 steps): 22 s on 4 vCPUs (AMD EPYC).", "r²SCAN single point with band energies (6 atoms, 8×8×8 k-mesh, bands at 348 k-points): 11 s on 16 vCPUs (AMD EPYC).", "r²SCAN single point with density of states (6 atoms, 6×6×6 k-mesh, 12×12×12 k-mesh for the density of states): 14 s on 4 vCPUs (AMD EPYC).", "r²SCAN+SOC single point with density of states (6 atoms, 6×6×6 k-mesh, 12×12×12 k-mesh for the density of states): 17 s on 16 vCPUs (AMD EPYC).", "Together these used 34 vCPU-minutes."]}}